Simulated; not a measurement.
{"formula": "Co3RhAl4", "space_group": "P4/mmm", "property": "Bader charges", "method": {"name": "r²SCAN, with Bader's analysis of the density", "program": "our DFT code", "known_error": "In our tests on over 100 crystals, our DFT code's and VASP's mean charges of an element differed by 0.01 e in the median, and by about 0.3 e at most, in perchlorates, where our DFT code's match a calculation with all the electrons."}, "notes": ["Sites are numbered by element in the order of the structure's list, and are given only where an element's atoms differ by 0.05 e or more.", "A Bader charge is not an oxidation state: in a salt it's usually smaller, and in an alloy it also counts how the atoms share the space.", "Our own script averages the atoms' charges, and gives any maximum of the density on a bond between two like atoms of a non-metal or metalloid to those atoms.", "Electrons between the atoms, as in an electride, count as an atom's unless the density has a maximum there.", "The remaining notes are on the crystal's structure and ground state.", "r²SCAN puts the magnetic metals Cr, Fe and Co too low in energy beside many of their compounds, so one that has been made can seem unstable, most of all where that element is among its competing phases.", "r²SCAN can give a metal moments that are too large, or that the real one lacks, and can choose the wrong order."], "values": {"mean_charges_e": {"Co": -1.98, "Rh": -2.14, "Al": 2.02}, "charges_of_unlike_sites_e": {"Al1": 1.98, "Al2": 2.06}, "mean_basin_volumes_Å3": {"Co": 17.9, "Rh": 21.0, "Al": 5.1}}, "structure": {"cell": {"a": 2.887, "c": 11.376}, "sites": [["Co", "1a", 0, 0, 0], ["Co", "2g", 0, 0, 0.2441], ["Rh", "1b", 0, 0, 0.5], ["Al", "2h", 0.5, 0.5, 0.1219], ["Al", "2h", 0.5, 0.5, 0.3645]], "relaxed_in": "r²SCAN", "starting_structure": "a calculated one from the Alexandria database"}, "ground_state": {"method": "r²SCAN", "program": "our DFT code", "energy_above_hull_meV_per_atom": 7, "magnetic_order": "ferrimagnetic", "kind_of_order_is_decided_in_this_method": false}, "run_times": {"this_property": ["Our DFT code, r²SCAN single point with Bader charges (8 atoms, 1,152 k-points, spin-polarised): 94 s on 4 vCPUs (AMD EPYC)."]}}